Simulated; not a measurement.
{"formula": "Cs2Sc2TeSe3", "space_group": "P3m1", "property": "spin–orbit splittings at the band edges", "method": {"name": "r²SCAN with spin–orbit coupling", "program": "dft", "known_error": "In our tests on 11 semiconductors with no atom heavier than tellurium, r²SCAN's split-off energies were typically 5% under the measured ones (in Carrier and Wei, arXiv:cond-mat/0403409), while its gaps are usually too narrow, and its spin splittings have had only one test against measurement (Sakano et al., arXiv:1205.3005)."}, "notes": ["The bands, and so the gap, were made self-consistent with spin–orbit coupling, with no atom moved.", "The remaining notes are on the crystal's structure and ground state.", "Without spin–orbit coupling, a narrow gap in r²SCAN+rVV10 of a compound of Sb, Te, Hg or Tl can be too wide as well as too narrow.", "With spin–orbit coupling a gap in r²SCAN+rVV10 is usually too narrow, so it needn't be nearer the real one than the gap without."], "structure": {"cell": {"a": 4.083, "c": 16.743}, "sites": [["Cs", "1a", 0, 0, 0], ["Cs", "1b", "1/3", "2/3", 0.4861], ["Sc", "1c", "2/3", "1/3", 0.2433], ["Sc", "1c", "2/3", "1/3", 0.7586], ["Te", "1a", 0, 0, 0.6562], ["Se", "1a", 0, 0, 0.3295], ["Se", "1b", "1/3", "2/3", 0.1574], ["Se", "1b", "1/3", "2/3", 0.8431]], "relaxed_in": "r²SCAN+rVV10", "starting_structure": "a calculated one from the Open Quantum Materials Database"}, "values": {"r²SCAN_gap_without_the_coupling_eV": 0.91, "r²SCAN_gap_with_the_coupling_eV": 0.67, "valence_top_at": "Γ", "conduction_bottom_at": "M", "valence_spin_splitting_meV": 0, "valence_spin_splitting_coefficient_α_eV_Å": "under 0.05", "conduction_spin_splitting_meV": 0, "conduction_spin_splitting_coefficient_α_eV_Å": "under 0.05"}, "ground_state": {"method": "r²SCAN+rVV10", "program": "dft", "energy_above_hull_meV_per_atom": 12, "magnetic_order": "none"}, "notes_on_the_results": {"notes": ["Without the coupling, neither edge is a threefold level that lies clear of the other bands, so no split-off energy is given.", "Spins at the valence edge: the band's two branches lie within 1 meV of each other. Near Γ they have no splitting that is linear in k, or one with a coefficient under 0.05 eV Å.", "Spins at the conduction edge: the band's two branches lie within 1 meV of each other. Near M they have no splitting that is linear in k, or one with a coefficient under 0.05 eV Å. The fit gives about 0.005, which is too small to be resolved here."]}, "run_times": {"this_property": ["r²SCAN single point, 2 runs (8 atoms): 19 s (72 k-points) and 22 s (225 k-points) on 4 vCPUs (Intel Xeon).", "r²SCAN single point with band energies, 3 runs (8 atoms, 144 k-points): from 22 s (bands at 27 k-points) to 60 s (bands at 96 k-points) on 4 vCPUs (Intel Xeon), summing to 1.8 min.", "r²SCAN+SOC single point with band energies (8 atoms, 98 k-points, with a search for the band edges over many further k-points): 23 s on 16 vCPUs (Intel Xeon).", "Together these used 16 vCPU-minutes."]}}